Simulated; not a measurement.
{"material": "ZnO with Li on 4.17% of the cation sites and compensating vacancies on 2.08% of the O sites, stress-free", "series": ["ZnO with 2n Li on cation sites and n anion vacancies, in a cell of 48 formula units, stress-free: the number n changes"], "method": "Plane-wave PAW DFT in our DFT code, with static nuclei, in a neutral periodic cell of 48 formula units, Zn46Li2O47. Structures were searched with the learned potential PET-MAD, which also proposed the steps, and relaxed on r²SCAN+rVV10's forces at the k-point (¼, ¼, ¼). Values in r²SCAN, PBEsol and LDA are each relaxed again in that functional, on its own lattice, and HSE06's are single points on the r²SCAN+rVV10 structures. Energies, gaps and charges are taken on four k-points that include Γ, after a search for lower electronic states, which also tries spin in the main method, and in the others if the gap is narrow. A gap is between the last filled and the first empty level there, a defect's included. The smooth cutoff is centred at 570 eV, or 510 eV in HSE06. The cell's size and c/a are free, and it keeps its hexagonal or cubic shape. The cations are in one fixed quasi-random arrangement. Coordinations are Hoppe's effective ones, with their weighted bond lengths. PET-MAD tried each compensating vacancy or guest anion on each site in turn, separately in each stress-free phase. The layered structure is the wurtzite's own cell, relaxed with each column's mean buckling held at zero, so it needn't be a minimum. Rock salt and zinc blende have a quasi-random arrangement of their own. Two cells' levels are lined up by the mean electrostatic potential at their O atoms. There is no vibrational, surface or interface energy.", "known_errors": ["The checks against measurements give mean differences, for r²SCAN+rVV10 unless another method is named. Our marks were set beforehand. A value's is in brackets, and changes between compositions or stresses have to be within 50% of their size, with 80% going the right way.", "The lattice constant a, against AlScN and GaScN films: 0.8% off on 13 values (mark 1%); the changes are 31% off; 9 of 9 go the right way. This met our marks.", "The ratio c/a, against AlScN, AlBN, GaScN and ZnMgO films: 0.9% off on 20 values (mark 1.5%); the changes are 33% off; 12 of 12 go the right way. This met our marks.", "The HSE06 gap, against AlScN, AlBN, AlYN and ZnMgO films: 12% off on 13 values (mark 10%); the changes are 39% off; 7 of 8 go the right way. This missed our marks.", "The dopant's share past which rock salt is lower than wurtzite, against where it first appears in films: 33% off on 4 values (mark 25%). This missed our marks. It's 49% against 35 to 40% in AlScN, 37% against 58% in ZnMgO, and 19% against 30% in AlCrN.", "Other dopants weren't checked, nor the effects of vacancies or strain.", "VASP's r²SCAN+rVV10 differs by 1% on 7 energies (of 339 meV per formula unit on average).", "In undoped crystals, on 33 energies (of 350 meV per formula unit on average), the differences from the RPA are 3% for r²SCAN+rVV10, 5% for r²SCAN, 9% for PBEsol, 6% for LDA and 4% for HSE06.", "A doped cell's stress-free phases are searched twice, the second time harder. So a lower form may remain.", "Another quasi-random arrangement of the dopants changed 36 energies between phases by 5% on average, and 27 meV per formula unit at most."], "energy_over_the_wurtzite_phase_meV_per_formula_unit": {"layered hexagonal (held flat)": {"r²SCAN+rVV10": 86.3, "r²SCAN": 98.1, "PBEsol": 101.8, "LDA": 102.1, "HSE06": 111.6, "methods_agree_on_the_sign": "yes"}, "rock salt": {"r²SCAN+rVV10": 117.8, "r²SCAN": 171.0, "PBEsol": 188.2, "LDA": 177.0, "HSE06": 229.9, "methods_agree_on_the_sign": "yes"}, "zinc blende": {"r²SCAN+rVV10": 17.6, "r²SCAN": 18.1, "PBEsol": 14.1, "LDA": 13.2, "HSE06": 23.2, "methods_agree_on_the_sign": "yes"}}, "lowest_of_these": {"r²SCAN+rVV10": "wurtzite", "r²SCAN": "wurtzite", "PBEsol": "wurtzite", "LDA": "wurtzite", "HSE06": "wurtzite"}, "changes": {"from": "ZnO, stress-free", "the layered hexagonal (held flat) phase's energy over the wurtzite phase's, in meV per formula unit": {"r²SCAN+rVV10": -21.3, "r²SCAN": -20.7, "PBEsol": -19.9, "LDA": -22.3, "HSE06": -19.6, "methods_agree_on_the_sign": "yes"}, "the rock salt phase's energy over the wurtzite phase's, in meV per formula unit": {"r²SCAN+rVV10": -33.9, "r²SCAN": -34.9, "PBEsol": -36.0, "LDA": -39.7, "HSE06": -33.5, "methods_agree_on_the_sign": "yes"}, "the zinc blende phase's energy over the wurtzite phase's, in meV per formula unit": {"r²SCAN+rVV10": 0.2, "r²SCAN": 0.1, "PBEsol": 0.1, "LDA": 0.0, "HSE06": 0.3, "methods_agree_on_the_sign": "too close to tell"}, "the wurtzite phase's gap, in eV": {"r²SCAN+rVV10": -0.03, "r²SCAN": -0.02, "PBEsol": 0.03, "LDA": 0.01, "HSE06": -0.06, "methods_agree_on_the_sign": "too close to tell"}, "the wurtzite phase's last filled and first empty levels, in eV": {"HSE06": [-0.02, -0.07]}}, "phases": {"wurtzite": {"search": "PET-MAD relaxed 91 starts, of which 91 kept this phase, and r²SCAN+rVV10 refined 17.", "r²SCAN+rVV10": {"a_A": 3.23, "c_A": 5.193, "c_over_a": 1.608, "mean_u": 0.3811, "least_and_most_buckling_of_a_column_A": [0.29, 0.66], "volume_per_cation_site_A3": 23.46, "by_element": {"Zn": {"coordination": 3.9, "bond_A": 1.961, "bader_charge_e": 1.28}, "Li": {"coordination": 3.5, "bond_A": 1.916, "bader_charge_e": 0.89}, "O": {"coordination": 4.0, "bond_A": 1.961, "bader_charge_e": -1.29}}}, "r²SCAN": {"a_A": 3.241, "c_A": 5.21}, "PBEsol": {"a_A": 3.235, "c_A": 5.211}, "LDA": {"a_A": 3.192, "c_A": 5.15}, "gap_eV": {"r²SCAN+rVV10": 1.18, "r²SCAN": 1.24, "PBEsol": 0.75, "LDA": 0.82, "HSE06": 2.51}, "lowest_sites_found": [{"what": "anion vacancy", "bonded_sites": ["Li", "Zn", "Zn", "Zn"], "nearest_dopant_A": 2.0}]}, "layered hexagonal (held flat)": {"r²SCAN+rVV10": {"a_A": 3.422, "c_A": 4.409, "c_over_a": 1.289, "mean_u": 0.5, "least_and_most_buckling_of_a_column_A": [0.0, 0.0], "volume_per_cation_site_A3": 22.35, "by_element": {"Zn": {"coordination": 4.4, "bond_A": 2.02, "bader_charge_e": 1.3}, "Li": {"coordination": 3.8, "bond_A": 2.002, "bader_charge_e": 0.9}, "O": {"coordination": 4.5, "bond_A": 2.02, "bader_charge_e": -1.32}}}, "r²SCAN": {"a_A": 3.428, "c_A": 4.436}, "PBEsol": {"a_A": 3.42, "c_A": 4.45}, "LDA": {"a_A": 3.38, "c_A": 4.386}, "gap_eV": {"r²SCAN+rVV10": 1.25, "r²SCAN": 1.32, "PBEsol": 0.82, "LDA": 0.91, "HSE06": 2.52}, "last_filled_and_first_empty_levels'_shifts_from_the_wurtzite_phase_eV": {"HSE06": [-0.03, -0.02]}}, "rock salt": {"search": "PET-MAD relaxed 91 starts, of which 91 kept this phase, and r²SCAN+rVV10 refined 6.", "r²SCAN+rVV10": {"a_A": 4.249, "volume_per_cation_site_A3": 19.17, "by_element": {"Zn": {"coordination": 5.9, "bond_A": 2.118, "bader_charge_e": 1.33}, "Li": {"coordination": 5.3, "bond_A": 2.125, "bader_charge_e": 0.9}, "O": {"coordination": 5.9, "bond_A": 2.119, "bader_charge_e": -1.34}}}, "r²SCAN": {"a_A": 4.262}, "PBEsol": {"a_A": 4.259}, "LDA": {"a_A": 4.207}, "gap_eV": {"r²SCAN+rVV10": 1.32, "r²SCAN": 1.35, "PBEsol": 0.74, "LDA": 0.92, "HSE06": 2.47}, "last_filled_and_first_empty_levels'_shifts_from_the_wurtzite_phase_eV": {"HSE06": [0.06, 0.02]}, "lowest_sites_found": [{"what": "anion vacancy", "bonded_sites": ["Li", "Zn", "Zn", "Zn", "Zn", "Zn"], "nearest_dopant_A": 2.1}]}, "zinc blende": {"search": "PET-MAD relaxed 91 starts, of which 91 kept this phase, and r²SCAN+rVV10 refined 11.", "r²SCAN+rVV10": {"a_A": 4.542, "volume_per_cation_site_A3": 23.43, "by_element": {"Zn": {"coordination": 3.9, "bond_A": 1.96, "bader_charge_e": 1.27}, "Li": {"coordination": 3.5, "bond_A": 1.911, "bader_charge_e": 0.89}, "O": {"coordination": 4.0, "bond_A": 1.959, "bader_charge_e": -1.29}}}, "r²SCAN": {"a_A": 4.557}, "PBEsol": {"a_A": 4.552}, "LDA": {"a_A": 4.494}, "gap_eV": {"r²SCAN+rVV10": 1.11, "r²SCAN": 1.16, "PBEsol": 0.67, "LDA": 0.75, "HSE06": 2.41}, "last_filled_and_first_empty_levels'_shifts_from_the_wurtzite_phase_eV": {"HSE06": [0.0, -0.1]}, "lowest_sites_found": [{"what": "anion vacancy", "bonded_sites": ["Li", "Zn", "Zn", "Zn"], "nearest_dopant_A": 2.0}]}}, "r²SCAN+rVV10_structure_of_the_wurtzite_phase": {"cell_A": [[9.691, 0.0, 0.0], [0.0, 11.19, 0.0], [0.0, 0.0, 10.387]], "fractional_positions": {"Zn": "0.9993 0.9996 0.0000; 0.1663 0.2490 0.9974; 0.9992 0.1648 0.2508; 0.1635 0.4114 0.2507; 0.0047 0.9997 0.4997; 0.1705 0.2459 0.4994; 0.0005 0.1659 0.7486; 0.1654 0.4153 0.7505; 0.9998 0.5002 0.0007; 0.1650 0.7514 0.9988; 0.9935 0.6695 0.2495; 0.1662 0.9193 0.2556; 0.0013 0.5000 0.4998; 0.1654 0.7559 0.5031; 0.9992 0.6663 0.7513; 0.1685 0.9190 0.7478; 0.3319 0.0014 0.9963; 0.4997 0.2502 0.0000; 0.3308 0.1696 0.2532; 0.5051 0.4165 0.2515; 0.4979 0.2454 0.4995; 0.3333 0.1652 0.7466; 0.5022 0.4149 0.7508; 0.3340 0.4978 0.9995; 0.5015 0.7503 0.9498; 0.2956 0.6473 0.2672; 0.4967 0.9553 0.2719; 0.3355 0.4944 0.5032; 0.5039 0.7502 0.5016; 0.3291 0.6640 0.7453; 0.4972 0.9230 0.7408; 0.6675 0.0007 0.9997; 0.8344 0.2506 0.9989; 0.6699 0.1715 0.2497; 0.8330 0.4185 0.2494; 0.6694 0.9999 0.5026; 0.8341 0.2502 0.5000; 0.6675 0.1676 0.7506; 0.8345 0.4160 0.7500; 0.6677 0.4996 0.0049; 0.8326 0.7501 0.0046; 0.8326 0.9148 0.2517; 0.6672 0.5002 0.4975; 0.8330 0.7499 0.4968; 0.6728 0.6633 0.7427; 0.8349 0.9160 0.7508", "Li": "0.3305 0.0006 0.5043; 0.6956 0.6516 0.2645", "O": "0.9992 0.9991 0.1896; 0.1650 0.2483 0.1873; 0.0003 0.1671 0.4400; 0.1678 0.4158 0.4399; 0.9996 0.9997 0.6903; 0.1663 0.2505 0.6898; 0.9996 0.1660 0.9389; 0.1665 0.4170 0.9408; 0.0023 0.5018 0.1909; 0.1674 0.7515 0.1895; 0.0029 0.6666 0.4393; 0.1684 0.9171 0.4407; 0.0006 0.5004 0.6901; 0.1655 0.7499 0.6924; 0.9993 0.6669 0.9413; 0.1660 0.9166 0.9397; 0.3322 0.0001 0.1865; 0.4996 0.2493 0.1898; 0.3342 0.1646 0.4388; 0.5011 0.4142 0.4410; 0.3315 0.0011 0.6906; 0.5011 0.2496 0.6901; 0.3338 0.1679 0.9386; 0.5011 0.4173 0.9407; 0.3339 0.4977 0.1905; 0.3340 0.6650 0.4452; 0.5017 0.9157 0.4462; 0.3339 0.4977 0.6921; 0.5003 0.7494 0.6976; 0.3319 0.6656 0.9409; 0.5003 0.9186 0.9386; 0.6656 0.0012 0.1904; 0.8358 0.2515 0.1889; 0.6681 0.1660 0.4391; 0.8351 0.4166 0.4396; 0.6692 0.0007 0.6920; 0.8340 0.2500 0.6900; 0.6670 0.1672 0.9409; 0.8338 0.4174 0.9399; 0.6670 0.5008 0.1915; 0.8298 0.7508 0.1912; 0.6667 0.6662 0.4427; 0.8353 0.9177 0.4410; 0.6676 0.4974 0.6888; 0.8356 0.7505 0.6883; 0.6692 0.6649 0.9369; 0.8324 0.9159 0.9408"}}, "run_times": ["one phase's search with PET-MAD, and its r²SCAN+rVV10 relaxations in our DFT code, 6 runs (95 atoms): 207 to 604 s each on 8 vCPUs (AMD EPYC 9755, Intel Xeon).", "one route's r²SCAN+rVV10 relaxations and elastic bands in our DFT code, with starts and steps from PET-MAD (95 atoms): 854 s on 8 vCPUs (AMD EPYC 9755).", "r²SCAN+rVV10 single points in our DFT code, with a search for lower electronic states and Bader charges (95 atoms): 591 s on 8 vCPUs (AMD EPYC 9755).", "the phases, bands and saddle relaxed again in r²SCAN, in our DFT code, with steps from PET-MAD (95 atoms): 420 s on 8 vCPUs (AMD EPYC 9755).", "r²SCAN single points in our DFT code, with a search for lower electronic states (95 atoms): 141 s on 8 vCPUs (AMD EPYC 9755).", "the phases, bands and saddle relaxed again in PBEsol, in our DFT code, with steps from PET-MAD (95 atoms): 394 s on 8 vCPUs (AMD EPYC 9755).", "PBEsol single points in our DFT code, with a search for lower electronic states (95 atoms): 212 s on 8 vCPUs (AMD EPYC 9755).", "the phases, bands and saddle relaxed again in LDA, in our DFT code, with steps from PET-MAD (95 atoms): 462 s on 8 vCPUs (AMD EPYC 9755).", "LDA single points in our DFT code, with a search for lower electronic states (95 atoms): 99 s on 8 vCPUs (AMD EPYC 9755).", "HSE06 single points in our DFT code, with a search for lower electronic states (95 atoms): 39 s on one H100."]}